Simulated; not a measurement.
{"formula": "SrBiSb", "space_group": "Cmcm", "property": "relaxed structure and formation energy", "method": {"name": "r²SCAN+rVV10", "program": "dft"}, "notes": ["A learned potential took the relaxation's first steps, and DFT finished it. No distortion of lower symmetry was looked for, except any that an order of spins or orbitals brings, so the crystal may be unstable against one.", "The values with spin–orbit coupling rest on a further run, with no atom moved. All the others leave it out.", "The hull is built from a list of measured and predicted phases of these elements, in the same method. Most of those were relaxed by a learned potential and then loosely by DFT, which in a few left the potential's cell as it was.", "Without spin–orbit coupling, which lowers free atoms of Tl, Pb, Bi and Po, the cohesive energy is too high.", "Our list of phases has no other structure of this formula, so none was compared."], "structure": {"cell": {"a": 4.864, "b": 17.984, "c": 4.42}, "sites": [["Sr", "4c", 0, 0.1019, 0.25], ["Bi", "4c", 0, 0.7414, 0.25], ["Sb", "4c", 0, 0.4446, 0.25]], "relaxed_in": "r²SCAN+rVV10", "before_relaxation": {"source": "a calculated one from the Alexandria database", "space_group": "Cmcm", "cell": {"a": 4.957, "b": 17.93, "c": 4.462}, "sites": [["Sr", "4c", 0, 0.1001, 0.25], ["Bi", "4c", 0, 0.7414, 0.25], ["Sb", "4c", 0, 0.4425, 0.25]]}}, "values": {"formation_energy_eV_per_atom": -0.773, "energy_above_hull_meV_per_atom": 8, "cohesive_energy_eV_per_atom": 3.2, "band_gap_eV": 0.0, "states_at_fermi_level_per_eV_per_atom": null, "unenhanced_sommerfeld_coefficient_mJ_per_K2_per_mol_of_atoms": null, "density_g_per_cm3": 7.19, "volume_Å3_per_atom": 32.22, "magnetic_order": "none", "formation_energy_with_spin_orbit_eV_per_atom": -0.777, "band_gap_with_spin_orbit_eV": 0.0, "states_at_fermi_level_with_spin_orbit_per_eV_per_atom": null, "dimensions_of_bonding": 3, "is_polar": false, "nearest_neighbours_Å": {"Sb–Sb": 2.98, "Bi–Bi": 3.3, "Sr–Sb": 3.39}, "neighbours": {"Sr": "6 Sb (4 at 3.39 and 2 at 3.73 Å) and 4 Bi (2 at 3.49 and 2 at 3.58 Å)", "Bi": "4 Bi at 3.30 Å and 4 Sr (2 at 3.49 and 2 at 3.58 Å)", "Sb": "2 Sb at 2.98 Å (96° apart) and 6 Sr (4 at 3.39 and 2 at 3.73 Å)"}, "lowest_mixture_of_other_formulas": [{"formula": "Sr2Sb3", "space_group": "P2_1/c", "share_of_atoms": 0.556, "formation_energy_eV_per_atom": -0.97, "structure_is_from": "the Materials Project"}, {"formula": "SrBi2", "space_group": "P2_1/m", "share_of_atoms": 0.333, "formation_energy_eV_per_atom": -0.726, "structure_is_by_analogy": true}, {"formula": "Bi", "share_of_atoms": 0.111}], "energy_above_that_mixture_meV_per_atom": 8}, "notes_on_the_results": {"notes": ["The formation energy is relative to fcc Sr (ferromagnetic in r²SCAN+rVV10, unlike the real metal; the moments lower that metal by about 8 meV per Sr atom), rhombohedral Bi and rhombohedral Sb.", "The relaxed crystal is itself among the listed phases, one from Alexandria.", "No moments survive from a start with parallel spins.", "Its electrons could fill whole bands, but these overlap the next by at least 0.82 eV.", "No value is given for the states at the Fermi level or the Sommerfeld coefficient, since the k-mesh may be too coarse for them."], "on_the_method": {"known_error": "On compounds with a large volume per atom in our tests, it missed measured formation enthalpies by 0.06 eV per atom and volumes by 1.7% on average. Its competing phases and elements may have used any of our builds. Put on one zero, their energies agreed within 0.13 meV per atom in nine of ten, but about one magnetic run in fifty ended in another state."}}, "run_times": {"relaxation_and_ground_state": ["The learned potential PET-MAD, first guess at the structure, which DFT may not use (6 atoms): 14 s on 4 vCPUs (AMD EPYC).", "r²SCAN+rVV10 single point, 4 runs (6 atoms): from 8 s (168 k-points, light settings) to 16 s (448 k-points) on 4 vCPUs (AMD EPYC), summing to 47 s.", "r²SCAN+rVV10 relaxation, 2 runs (6 atoms): 12 s (196 k-points, 6 steps) and 14 s (448 k-points, 5 steps) on 16 vCPUs (AMD EPYC).", "r²SCAN+rVV10 single point with band energies (6 atoms, 280 k-points, bands at 220 k-points): 9 s on 16 vCPUs (AMD EPYC).", "r²SCAN+rVV10 single point with density of states (6 atoms, 100 k-points, 800-point k-mesh for the density of states): 9 s on 16 vCPUs (AMD EPYC).", "r²SCAN+rVV10+SOC single point with density of states (6 atoms, 100 k-points, 800-point k-mesh for the density of states): 17 s on 16 vCPUs (AMD EPYC).", "Together these used 20 vCPU-minutes."]}}